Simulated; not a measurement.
{"formula": "Cs2AmBr5", "space_group": "Pnma", "property": "Bader charges", "method": {"name": "r²SCAN+rVV10, with Bader's analysis of the density", "program": "our DFT code", "known_error": "In our tests on over 100 crystals, our DFT code's and VASP's mean charges of an element differed by 0.01 e in the median, and by about 0.3 e at most, in perchlorates, where our DFT code's match a calculation with all the electrons."}, "notes": ["A Bader charge is not an oxidation state: in a salt it's usually smaller, and in an alloy it also counts how the atoms share the space.", "Our own script averages the atoms' charges, and gives any maximum of the density on a bond between two like atoms of a non-metal or metalloid to those atoms.", "The values leave out spin–orbit coupling.", "The remaining notes are on the crystal's structure and ground state.", "Nearly all the compounds of Am from which the hull is built are copies of like elements' compounds, so a missing competing phase is likelier than usual.", "A partly filled 5f shell has several states in r²SCAN, and a calculation can end in one that is up to 0.1 eV per atom above the lowest, with another gap and another ranking of the magnetic orders. In our tests against measurement, r²SCAN bound trivalent americium too weakly, by about 0.8 eV for each Am atom, and tetravalent by 0.4. So it can make americium divalent where it really isn't.", "The ground state's moments on americium are the spins alone, without the orbital moments that spin–orbit coupling brings. In trivalent americium, the usual kind, the orbital moment cancels the spin, so americium may really have no moment.", "r²SCAN puts the filled 5f levels of americium too high and the empty ones too low, so the real gap may be much wider than r²SCAN's, as it was by 1.5 to 2 eV in our tests of three dioxides.", "r²SCAN+rVV10 can choose the wrong magnetic order, or give one to a crystal that really has none."], "caution": "The crystal's structure or ground state is in some doubt; see the notes after the results.", "values": {"mean_charges_e": {"Cs": 0.86, "Am": 1.86, "Br": -0.72}, "mean_basin_volumes_Å3": {"Cs": 40.2, "Am": 20.6, "Br": 41.3}}, "structure": {"cell": {"a": 9.844, "b": 7.936, "c": 16.008}, "sites": [["Cs", "4c", 0.0394, 0.25, 0.203], ["Cs", "4c", 0.3201, 0.25, 0.9184], ["Am", "4c", 0.3075, 0.25, 0.5663], ["Br", "4a", 0, 0, 0], ["Br", "4c", 0.2084, 0.25, 0.3995], ["Br", "4c", 0.4676, 0.25, 0.7105], ["Br", "8d", 0.1441, 0.5163, 0.6202]], "relaxed_in": "r²SCAN+rVV10", "starting_structure": "a guess, made by putting other elements into another crystal's structure, with its cell estimated from like compounds, by learned potentials and a fit to DFT's volumes"}, "ground_state": {"method": "r²SCAN+rVV10", "program": "our DFT code", "energy_above_hull_meV_per_atom": 21, "magnetic_order": "ferromagnetic", "kind_of_order_is_decided_in_this_method": false}, "notes_on_the_results": {"notes": ["The remaining notes are on the crystal's structure and ground state.", "The crystal lies 21 meV per atom above another structure of this formula, one built by analogy with a form of Cs₂LaBr₅, in space group Pnma too but with its atoms arranged differently.", "The magnetic order is undecided, since the lowest states are too close to rank with confidence.", "The ground state's band edges weren't searched for again with spin–orbit coupling, so its gap with that may be too wide."]}, "run_times": {"this_property": ["Our DFT code, r²SCAN+rVV10 single point with Bader charges (32 atoms, 36 k-points, spin-polarised): 5.1 min on 16 vCPUs (Intel Xeon)."]}}